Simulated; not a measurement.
{"material": "amorphous SiO₂/largely crystalline HfO₂ with an oxide layer of 50% Ce and 50% Ga", "family": "dipole layers between amorphous silica and largely crystalline hafnia", "design": {"dopant": "Ce", "codopant": "Ga", "share": 50}, "added_cations_1e14_per_cm2": {"Ce": 3.63, "Ga": 3.63}, "method": "Learned potentials made this structure. NEP89 quenched the two films, and PET-MAD relaxed them, and then, with every mass set to 25 u, melted the middle of the stack at 5000 K, held it at 3200 K for 4.5 ps, cooled it to 1400 K in 9 ps and then to 100 K, and relaxed it. r²SCAN at 500 eV (PAW, Γ point, dipole correction) then relaxed it for up to 12 steps, towards 0.12 eV/Å. Atoms tagged 0 stayed where the potentials put them, and those tagged 2 moved as one body. The undoped stacks' and crystalline oxides' values were calculated beforehand in the DFT code, with the same PAW files. A threshold shift is the vacuum step of a blank, which is the same stack with a layer of HfO₂, less this stack's.", "check_against_measurements": "This method missed its check: for six elements, differences between mean shifts were 0.32 V off, where 0.25 was allowed and predicting no change gives 0.44. That supports a large change's direction, and not its size. The other quantities are unchecked. No measured shift was compared for Ce. No measured shift was compared for Ga.", "limits": "There is no silicon channel, gate metal or fixed charge, and the layer was put at the interface by hand. The potentials have no explicit long-range electrostatics. PET-MAD's energies favour large dipoles more than r²SCAN's do, so it probably exaggerates differences between layers. The slab's free faces can set its gap. The melt's height is fixed by an assumed volume for each oxide, which the added thickness mostly repeats.", "note": "This is one small glass. Its step scatters from glass to glass by 0.6 to 1.2 V, depending on the layer, so only the mean of many is a prediction. A state's shares are as the DFT code divides it among the atoms, and another division would give other shares.", "zero_of_the_shifts": "The blank only adds HfO₂ to HfO₂, which should shift nothing, yet its vacuum step lies 0.26 ± 0.05 V from that of the stack with no layer, for an unknown cause. So the zero of these shifts is unsure by about that much, and those from the blank were mostly more negative than the measured ones. This layer's mean shift is negative from the blank and positive from the stack with no layer, so the calculation doesn't show which way it moves a threshold.", "threshold_shift_of_all_cells_V": {"mean": -0.253, "standard_error": 0.059, "cells": 126, "mean_from_the_stack_with_no_layer": 0.024}, "r2SCAN": {"vacuum_step_hafnia_less_silica_eV": -2.424, "slab_gap_eV": 1.358, "highest_filled_state_shares": {"Si": 0.04, "O": 0.95, "Hf": 0.0, "Ce": 0.0, "Ga": 0.01}, "lowest_empty_state_shares": {"Si": 0.0, "O": 0.04, "Hf": 0.0, "Ce": 0.96, "Ga": 0.0}, "threshold_shift_V": 0.342, "largest_force_left_eV_per_angstrom": 0.123, "dopants": {"Ce": {"effective_coordination_number": 5.54, "oxygen_bond_angstrom": 2.243, "share_of_its_oxygens_on_Si": 0.32, "share_of_its_oxygens_on_Hf": 0.63}, "Ga": {"effective_coordination_number": 4.18, "oxygen_bond_angstrom": 1.877, "share_of_its_oxygens_on_Si": 0.44, "share_of_its_oxygens_on_Hf": 0.5}}, "Si_O_Si_bridges": 39, "oxygens_on_one_Si": 18, "O_O_bonds": 0}, "structure_from_the_learned_potentials": {"cell_angstrom": [10.5, 10.5, 29.0], "elements": "Si Si Si O O Si O Si O O O O O Si O Si O Si O O O Si O O Si O O O O O Si Si Si O Si Si O Si O O O O Si O Si O O O O O Si Si O O O Si Si O O O Si O O Si O O O O O O O O Hf O O O Hf O O O O O O O O O O O Hf Hf O O O O Hf O Hf Hf Hf Hf Hf O O O O Hf O Hf O Hf Hf O O O O Hf O O Hf O Hf Hf Hf O O Hf Hf O Hf Hf O O O O Hf O O O O O O O O O O Ce Ga O O O O O O Ce Ce Ce O O O O Ga Ga Ga O O O", "tags": "1000001001111010101000100000111111001100000110100011111111101111011010001222122122122221111112211121212112121222112111222112211122122121112212211111111111111111111111", "positions_angstrom": [[4.012, 6.735, 12.019], [4.351, 6.326, 8.846], [2.448, 8.462, 7.997], [2.838, 4.144, 6.157], [7.627, 9.33, 5.299], [5.653, 1.527, 7.746], [5.182, 0.741, 9.031], [7.677, 0.293, 5.994], [6.146, 0.677, 6.427], [4.686, 1.543, 14.929], [0.654, 1.536, 11.379], [4.009, 6.417, 10.422], [4.997, 8.016, 12.444], [7.079, 5.138, 6.1], [8.904, 2.328, 12.349], [1.261, 4.443, 6.407], [1.745, 3.749, 10.436], [0.442, 7.311, 6.348], [4.31, 9.89, 10.952], [1.574, 8.473, 6.614], [0.241, 3.421, 5.606], [9.214, 2.897, 5.922], [9.556, 8.437, 10.159], [8.537, 1.519, 5.263], [8.112, 7.9, 5.929], [5.745, 7.101, 8.688], [7.882, 7.853, 7.55], [10.353, 6.924, 7.799], [2.78, 1.313, 9.96], [8.556, 7.93, 12.62], [0.091, 7.476, 9.343], [9.567, 1.276, 11.279], [8.56, 8.944, 11.352], [0.551, 6.1, 10.144], [7.291, 6.694, 8.539], [4.309, 4.074, 6.836], [5.214, 2.744, 17.806], [1.122, 0.967, 15.678], [3.362, 9.729, 8.345], [4.557, 2.524, 7.148], [8.149, 4.062, 5.538], [8.451, 0.153, 7.412], [8.473, 1.536, 8.28], [9.219, 10.317, 11.893], [3.826, 0.146, 9.612], [7.405, 5.312, 7.691], [1.41, 8.414, 9.246], [3.285, 7.091, 7.911], [7.002, 2.208, 8.35], [9.685, 7.836, 5.495], [5.572, 9.469, 11.888], [2.06, 2.27, 11.065], [8.093, 6.468, 9.895], [7.003, 5.453, 13.999], [1.158, 1.975, 14.393], [5.928, 1.596, 13.879], [7.84, 8.312, 16.708], [9.025, 1.238, 9.762], [5.923, 0.224, 12.956], [4.376, 4.826, 8.27], [6.115, 4.623, 12.846], [6.962, 9.208, 11.054], [7.761, 0.931, 19.643], [0.585, 4.515, 9.586], [0.984, 4.418, 8.027], [2.973, 2.482, 12.375], [7.298, 4.755, 16.626], [9.368, 2.627, 7.52], [7.834, 9.736, 17.499], [7.318, 6.586, 5.365], [1.026, 5.926, 5.769], [5.529, 4.662, 5.91], [3.872, 1.032, 17.974], [3.734, 6.308, 21.914], [6.221, 1.062, 23.674], [3.734, 9.807, 21.916], [1.048, 2.989, 19.674], [6.263, 6.308, 21.717], [1.016, 6.304, 21.738], [10.267, 5.862, 17.927], [6.22, 4.559, 23.671], [3.421, 1.054, 23.734], [5.154, 1.112, 19.962], [8.661, 8.056, 23.737], [0.975, 4.554, 23.694], [6.221, 8.064, 23.667], [8.99, 2.801, 21.922], [9.338, 7.942, 16.12], [9.215, 0.98, 18.112], [6.529, 9.76, 19.514], [10.207, 2.847, 18.204], [5.038, 4.298, 15.559], [9.64, 3.962, 9.996], [6.263, 9.815, 21.713], [2.272, 6.305, 23.317], [7.14, 7.779, 15.266], [3.802, 4.298, 18.364], [5.872, 6.155, 15.982], [10.108, 1.053, 22.217], [1.074, 9.559, 19.673], [7.514, 9.806, 23.302], [2.235, 7.787, 19.565], [1.017, 9.806, 21.736], [6.922, 4.596, 11.49], [5.065, 4.306, 20.056], [2.272, 2.804, 23.317], [1.558, 4.587, 13.98], [10.105, 4.553, 22.22], [10.284, 8.044, 20.142], [7.513, 6.306, 23.304], [2.272, 9.805, 23.318], [8.99, 9.804, 21.92], [2.621, 4.402, 16.653], [2.864, 2.464, 19.019], [6.265, 2.804, 21.714], [6.486, 2.707, 19.552], [2.694, 10.132, 18.684], [1.207, 9.912, 15.305], [7.513, 2.802, 23.303], [3.421, 8.055, 23.733], [4.852, 4.558, 22.198], [8.876, 4.386, 17.823], [0.788, 6.345, 19.625], [1.018, 2.799, 21.735], [3.736, 2.806, 21.918], [8.697, 6.787, 14.116], [6.496, 6.493, 19.566], [7.569, 4.649, 19.377], [4.851, 8.059, 22.196], [4.853, 1.057, 22.197], [5.182, 9.938, 17.911], [0.977, 8.056, 23.694], [8.659, 4.552, 23.735], [10.293, 4.557, 20.179], [10.106, 8.055, 22.219], [2.206, 4.861, 19.416], [0.111, 1.031, 19.96], [10.492, 9.835, 17.988], [0.977, 1.057, 23.694], [8.663, 1.052, 23.736], [1.69, 7.595, 16.962], [8.991, 6.305, 21.925], [3.42, 4.557, 23.732], [5.054, 8.047, 19.952], [7.734, 2.486, 17.686], [9.634, 2.91, 14.231], [0.953, 5.948, 12.816], [4.956, 5.966, 18.056], [7.562, 8.107, 19.893], [0.232, 6.901, 14.297], [2.474, 6.875, 12.467], [7.076, 7.161, 17.591], [5.651, 3.045, 13.108], [3.773, 8.102, 17.943], [3.255, 3.18, 14.377], [1.111, 5.713, 15.993], [9.694, 4.448, 15.712], [4.387, 7.468, 16.04], [9.601, 5.346, 12.614], [4.663, 5.412, 12.792], [8.58, 5.055, 10.98], [6.422, 3.106, 16.259], [0.42, 8.827, 16.47], [2.45, 1.399, 16.536], [10.057, 1.276, 16.168], [7.215, 2.035, 14.859]]}, "structure_after_r2SCAN": {"cell_angstrom": [10.5, 10.5, 29.0], "elements": "Si Si Si O O Si O Si O O O O O Si O Si O Si O O O Si O O Si O O O O O Si Si Si O Si Si O Si O O O O Si O Si O O O O O Si Si O O O Si Si O O O Si O O Si O O O O O O O O Hf O O O Hf O O O O O O O O O O O Hf Hf O O O O Hf O Hf Hf Hf Hf Hf O O O O Hf O Hf O Hf Hf O O O O Hf O O Hf O Hf Hf Hf O O Hf Hf O Hf Hf O O O O Hf O O O O O O O O O O Ce Ga O O O O O O Ce Ce Ce O O O O Ga Ga Ga O O O", "tags": "1000001001111010101000100000111111001100000110100011111111101111011010001222122122122221111112211121212112121222112111222112211122122121112212211111111111111111111111", "positions_angstrom": [[3.935, 6.435, 12.004], [4.351, 6.326, 8.846], [2.448, 8.462, 7.997], [2.838, 4.144, 6.157], [7.627, 9.33, 5.299], [5.653, 1.527, 7.746], [5.188, 0.752, 9.054], [7.677, 0.293, 5.994], [6.146, 0.677, 6.427], [4.477, 1.005, 14.644], [0.583, 1.346, 11.314], [3.928, 6.278, 10.397], [4.91, 7.739, 12.363], [7.079, 5.138, 6.1], [8.83, 2.188, 12.29], [1.261, 4.443, 6.407], [1.655, 3.627, 10.442], [0.442, 7.311, 6.348], [4.284, 9.7, 10.862], [1.574, 8.473, 6.614], [0.241, 3.421, 5.606], [9.214, 2.897, 5.922], [9.589, 8.323, 10.224], [8.537, 1.519, 5.263], [8.112, 7.9, 5.929], [5.745, 7.101, 8.688], [7.882, 7.853, 7.55], [10.353, 6.924, 7.799], [2.744, 1.222, 9.904], [8.467, 7.856, 12.696], [0.128, 7.413, 9.353], [9.496, 1.127, 11.232], [8.504, 8.772, 11.352], [0.544, 6.016, 10.129], [7.291, 6.694, 8.539], [4.309, 4.074, 6.836], [4.959, 1.905, 17.636], [0.943, 0.139, 15.512], [3.362, 9.729, 8.345], [4.557, 2.524, 7.148], [8.149, 4.062, 5.538], [8.451, 0.153, 7.412], [8.473, 1.536, 8.28], [9.079, 10.203, 11.9], [3.846, 0.099, 9.598], [7.405, 5.312, 7.691], [1.428, 8.373, 9.262], [3.285, 7.091, 7.911], [7.002, 2.208, 8.35], [9.685, 7.836, 5.495], [5.52, 9.138, 11.747], [1.961, 2.123, 10.986], [8.037, 6.422, 9.921], [6.918, 4.937, 13.922], [0.97, 1.27, 14.324], [5.771, 1.176, 13.69], [7.473, 7.653, 16.55], [8.98, 1.126, 9.735], [5.935, -0.167, 12.812], [4.376, 4.826, 8.27], [6.036, 4.222, 12.684], [6.923, 8.914, 10.926], [7.459, 0.097, 19.514], [0.548, 4.449, 9.565], [0.984, 4.418, 8.027], [2.876, 2.24, 12.302], [7.093, 4.076, 16.617], [9.368, 2.627, 7.52], [7.534, 9.038, 17.39], [7.318, 6.586, 5.365], [1.026, 5.926, 5.769], [5.529, 4.662, 5.91], [3.624, 0.15, 17.884], [3.39, 5.407, 21.72], [5.877, 0.16, 23.479], [3.39, 8.906, 21.722], [0.786, 2.12, 19.491], [5.92, 5.407, 21.522], [0.672, 5.403, 21.543], [9.911, 5.111, 17.776], [5.876, 3.658, 23.476], [3.078, 0.153, 23.54], [4.841, 0.223, 19.778], [8.317, 7.154, 23.542], [0.632, 3.653, 23.499], [5.877, 7.163, 23.472], [8.646, 1.9, 21.728], [8.968, 7.257, 15.986], [8.961, 0.114, 17.99], [6.24, 8.893, 19.353], [9.999, 1.966, 18.007], [4.877, 3.599, 15.447], [9.601, 3.862, 9.912], [5.919, 8.914, 21.518], [1.929, 5.404, 23.123], [6.776, 7.246, 15.102], [3.545, 3.449, 18.181], [5.687, 5.456, 15.791], [9.764, 0.151, 22.022], [0.77, 8.67, 19.473], [7.17, 8.905, 23.107], [1.939, 6.92, 19.445], [0.674, 8.905, 21.542], [6.843, 4.334, 11.332], [4.72, 3.414, 19.888], [1.928, 1.902, 23.122], [1.353, 4.125, 13.876], [9.761, 3.651, 22.025], [9.957, 7.172, 19.944], [7.17, 5.404, 23.109], [1.929, 8.904, 23.123], [8.646, 8.902, 21.726], [2.395, 3.559, 16.442], [2.602, 1.62, 18.864], [5.921, 1.903, 21.52], [6.215, 1.848, 19.402], [2.431, 9.26, 18.566], [0.977, 9.101, 15.063], [7.169, 1.901, 23.109], [3.077, 7.154, 23.539], [4.508, 3.656, 22.003], [8.658, 3.543, 17.813], [0.498, 5.505, 19.45], [0.674, 1.898, 21.54], [3.392, 1.905, 21.724], [8.507, 6.442, 13.952], [6.194, 5.643, 19.394], [7.242, 3.765, 19.303], [4.507, 7.158, 22.001], [4.509, 0.156, 22.002], [4.904, 9.05, 17.73], [0.633, 7.155, 23.5], [8.316, 3.651, 23.54], [9.952, 3.669, 19.946], [9.762, 7.154, 22.025], [1.865, 4.002, 19.119], [-0.214, 0.143, 19.777], [10.238, 8.983, 17.764], [0.633, 0.156, 23.5], [8.319, 0.15, 23.541], [1.384, 6.763, 16.892], [8.647, 5.403, 21.73], [3.076, 3.655, 23.538], [4.76, 7.182, 19.788], [7.504, 1.682, 17.557], [9.315, 1.965, 14.31], [0.848, 5.621, 12.816], [4.668, 5.136, 17.934], [7.275, 7.241, 19.748], [0.046, 6.408, 14.392], [2.407, 6.503, 12.519], [6.669, 6.519, 17.422], [5.635, 2.633, 12.929], [3.496, 7.232, 17.78], [3.022, 2.588, 14.347], [0.795, 4.887, 15.897], [9.505, 3.49, 15.728], [4.051, 6.559, 15.868], [9.48, 5.302, 12.444], [4.634, 5.093, 12.7], [8.48, 4.908, 10.855], [6.214, 2.446, 16.21], [0.175, 7.966, 16.19], [2.253, 0.494, 16.409], [9.842, 0.395, 15.998], [7.014, 1.456, 14.769]]}, "run_times": ["melt and quench of 2 cells with the learned potential PET-MAD, 64 runs (166 atoms): 2,570 to 5,156 s each on 4 vCPUs (AMD EPYC, Intel Xeon).", "r²SCAN relaxation, 128 runs (166 atoms): 388 to 4,850 s each on 16 vCPUs (AMD EPYC, Intel Xeon).", "HSE06 single point, 4 runs (166 atoms): 879 to 1,239 s each on 16 vCPUs (AMD EPYC, Intel Xeon)."]}